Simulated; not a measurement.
{"formula": "Ti5Ge4", "space_group": "Pnma", "property": "plasma frequency and Fermi velocity", "method": {"name": "r²SCAN", "program": "The DFT code and BoltzTraP2 26.3.1", "known_error": "In our tests on 28 metals, its plasma frequencies missed the measured ones by 13% in the median and were mostly too high, most of all in the magnets Fe and FeSn, at 1.7 and 2.6 times the measured."}, "notes": ["BoltzTraP2 interpolated the bands from 1160 irreducible k-points. The sums over the Fermi surface are at 300 K, without spin–orbit coupling. The plasma frequency is Drude's, unscreened. All electrons are taken to have one mean free path λ, which isn't calculated. Correlations that make electrons heavier are left out."], "structure": {"cell": {"a": 6.651, "b": 12.793, "c": 6.757}, "sites": [["Ti", "4c", 0.1746, 0.25, 0.0033], ["Ti", "8d", 0.0142, 0.094, 0.6783], ["Ti", "8d", 0.1484, 0.6256, 0.8338], ["Ge", "4c", 0.0476, 0.25, 0.3887], ["Ge", "4c", 0.3182, 0.25, 0.6511], ["Ge", "8d", 0.1936, 0.0396, 0.037]], "relaxed_in": "r²SCAN", "starting_structure": "a calculated one from the Materials Project"}, "values": {"plasma_frequency_eV": 1.61, "rms_fermi_velocity_1e5_m_per_s": 1.73, "resistivity_times_mean_free_path_1e-16_ohm_m2": 35.9, "lowest_plasma_frequency_eV": 1.52, "highest_plasma_frequency_eV": 1.74, "resistivity_times_mean_free_path_along_best_axis_1e-16_ohm_m2": 31.9, "resistivity_times_mean_free_path_along_worst_axis_1e-16_ohm_m2": 40.2}, "ground_state": {"method": "r²SCAN", "program": "dft", "energy_above_hull_meV_per_atom": 0, "magnetic_order": "none"}, "notes_on_the_results": {"notes": ["The plasma frequency is 1.74 eV along c, 1.57 along a and 1.52 along b, with a root mean square of 1.61.", "The resistivity times λ is 31.9 × 10⁻¹⁶ Ω m² along c, 36.7 along a and 40.2 along b, with a harmonic mean of 35.9."]}, "run_times": {"this_property": ["r²SCAN single point with band energies, 10 runs (36 atoms, 72 k-points): from 38 s (bands at 36 k-points) to 3.9 min (bands at 580 k-points) on 16 vCPUs, summing to 24 min.", "BoltzTraP2, band interpolation and Boltzmann transport, 5 runs (36 atoms): from 2 s (18 bands, 36 irreducible k-points) to 9 s (19 bands, 1,160 irreducible k-points) on 4 vCPUs (Intel Xeon), summing to 20 s.", "Together these used 6.5 vCPU-hours."]}}